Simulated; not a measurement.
{"material": "AlN with Zn on 12.5% of the cation sites and compensating vacancies on 4.17% of the N sites, stress-free", "wanted": "its permittivity, stiffness and piezoelectric constants", "series": ["AlN with 6 X on cation sites and 2 anion vacancies, in a cell of 48 formula units, stress-free: the element X changes", "AlN with 3n Zn on cation sites and n anion vacancies, in a cell of 48 formula units, stress-free: the number n changes", "Wurtzites with 6 Zn on cation sites and 2 anion vacancies, in a cell of 48 formula units, stress-free: the host changes"], "method": "Plane-wave PAW DFT in our DFT code, at 0 K, in a neutral periodic cell of 48 formula units, Al42Zn6N46, with a smooth cutoff centred at 570 eV (510 in HSE06). Structures were searched with the learned potential PET-MAD, and relaxed on the forces of r²SCAN+rVV10. The cations are in one fixed quasi-random arrangement. Vacancies and guest anions are on the lowest sites that a search of the stress-free phase found. The cell's a and c are relaxed, and it keeps its hexagonal shape. Values in r²SCAN, PBEsol, LDA and HSE06 are each relaxed again in that functional, on its own lattice. Gaps are between the last filled and the first empty level on four k-points that include Γ, after a search for lower electronic states. Optical permittivities and Born charges are by perturbation theory, on k-points that our DFT code refines. The ions' harmonic response, the stiffness and the Berry phases are by finite differences on the k-point (¼, ¼, ¼), and in HSE06 on those four points.", "definitions": "Permittivities are relative and at fixed strain, stiffnesses are at fixed field, and piezoelectric constants are the proper ones. All are those of one domain, with no part from moving walls, hopping defects or a change of phase. Axis 3 is c, from a cation to the anion that it bonds along c, and the tensors are averaged about it. d33f = e33/C33 and e31f = e31 − e33·C13/C33 are a clamped film's, kt² = e33²/(e33² + ε₀·ε33·C33), and the sound speed is the longitudinal one at open circuit. The effective polar frequency is that at which one vibration with all the Born charges' strength would give the ions' part of the permittivity. The shifts are means along axis 3, for a field or a strain along it, and linearity is tested only there. Coordinations are Hoppe's effective ones.", "known_errors": ["Mean errors of r²SCAN+rVV10 against measurements at room temperature, with marks that were set beforehand: undoped wurtzites' stiffness, 5% on 15 values (mark 10%); undoped wurtzites' piezoelectric constants, 17% on 6 values (mark 20%); undoped wurtzites' static permittivity, 8% on 5 values (mark 15%); AlScN's stiffness, 5% on 14 values (mark 10%) and 8% on 6 changes with doping (mark 50%); AlScN's piezoelectric constants e, 10% on 11 values (mark 20%) and 22% on 2 changes with doping (mark 50%); AlScN's piezoelectric constants d, 13% on 7 values (mark 30%); d33 in wurtzite alloys other than AlScN, 57% on 4 values (mark 30%), which misses; their gain in d33, 37% on 6 changes with doping (mark 50%); AlN alloys' coupling, 36% on 7 values (mark 30%) and 65% on 2 changes with doping (mark 50%), which misses; AlN alloys' sound speed, 6% on 5 values (mark 7%) and 20% on 3 changes with doping (mark 50%); AlN alloys' static permittivity, 19% on 8 values (mark 20%); wurtzites' optical permittivity, 12% on 11 values (mark 10%) and 37% on 5 changes with doping (mark 50%), which misses.", "For AlN and its alloys alone, the sizes were off by these amounts: static permittivity −35 to +15% (9 values); constants e −13 to +24% (14 values); constants d −22 to +28% (9 values); coupling −4 to +94% (7 values); stiffness −16 to +14% (19 values); optical permittivity −6 to −3% (3 values).", "Most alloys' measured values are films' or resonators', and laboratories differ by up to about half, so that error may not all be the method's. Strained films, GaN's piezoelectric constants and hosts other than AlN, GaN and ZnO weren't checked against measurements.", "Against denser k-meshes, in three alloys, the semilocal permittivities, stiffnesses and e33 moved by 0.2% at most, and the shears' e by under 2%.", "In 8 polar cells VASP, along our DFT code's patterns of shifts, differed on average by 12.6% in the ions' part of ε33, 1.2% in e33 and 0.3% in C33.", "In 12 nitride alloys, the standard deviation between two or three quasi-random arrangements was 0 to 8% in e33, 1 to 12% in d33f and 0 to 5% in ε33."], "phases": {"wurtzite": {"static_permittivity_33": {"r²SCAN+rVV10": 9.6, "r²SCAN": 9.58, "PBEsol": 10.3, "LDA": 10.02, "HSE06": 9.37}, "static_permittivity_11": {"r²SCAN+rVV10": 7.96, "r²SCAN": 7.96, "PBEsol": 8.5, "LDA": 8.29, "HSE06": 7.82}, "optical_permittivity_33": {"r²SCAN+rVV10": 4.74, "r²SCAN": 4.69, "PBEsol": 5.2, "LDA": 5.08, "HSE06": 4.49}, "optical_permittivity_11": {"r²SCAN+rVV10": 4.47, "r²SCAN": 4.44, "PBEsol": 4.87, "LDA": 4.77, "HSE06": 4.28}, "e33_C_per_m2": {"r²SCAN+rVV10": 1.45, "r²SCAN": 1.4, "PBEsol": 1.51, "LDA": 1.57, "HSE06": 1.44}, "e31_C_per_m2": {"r²SCAN+rVV10": -0.55, "r²SCAN": -0.53, "PBEsol": -0.58, "LDA": -0.6, "HSE06": -0.55}, "e15_C_per_m2": {"r²SCAN+rVV10": -0.32, "r²SCAN": -0.31, "PBEsol": -0.34, "LDA": -0.36, "HSE06": -0.32}, "d33_pm_per_V": {"r²SCAN+rVV10": 5.8, "r²SCAN": 5.6, "PBEsol": 6.7, "LDA": 6.7, "HSE06": 5.8}, "d31_pm_per_V": {"r²SCAN+rVV10": -2.4, "r²SCAN": -2.3, "PBEsol": -2.8, "LDA": -2.8, "HSE06": -2.4}, "d15_pm_per_V": {"r²SCAN+rVV10": -3.2, "r²SCAN": -3.0, "PBEsol": -3.7, "LDA": -3.8, "HSE06": -3.1}, "d33f_pm_per_V": {"r²SCAN+rVV10": 4.37, "r²SCAN": 4.22, "PBEsol": 4.91, "LDA": 4.85, "HSE06": 4.33}, "e31f_C_per_m2": {"r²SCAN+rVV10": -0.99, "r²SCAN": -0.95, "PBEsol": -1.06, "LDA": -1.11, "HSE06": -0.99}, "thickness_coupling_kt2_percent": {"r²SCAN+rVV10": 7.0, "r²SCAN": 6.5, "PBEsol": 7.5, "LDA": 7.9, "HSE06": 7.0}, "C33_GPa": {"r²SCAN+rVV10": 333, "r²SCAN": 333, "PBEsol": 308, "LDA": 323, "HSE06": 331}, "C11_GPa": {"r²SCAN+rVV10": 346, "r²SCAN": 345, "PBEsol": 321, "LDA": 337, "HSE06": 346}, "C12_GPa": {"r²SCAN+rVV10": 128, "r²SCAN": 125, "PBEsol": 122, "LDA": 130, "HSE06": 127}, "C13_GPa": {"r²SCAN+rVV10": 101, "r²SCAN": 99, "PBEsol": 99, "LDA": 105, "HSE06": 102}, "C44_GPa": {"r²SCAN+rVV10": 101, "r²SCAN": 102, "PBEsol": 92, "LDA": 96, "HSE06": 102}, "sound_speed_along_c_km_per_s": {"r²SCAN+rVV10": 10.07, "r²SCAN": 10.07, "PBEsol": 9.75, "LDA": 9.89, "HSE06": 10.06}, "gap_eV": {"r²SCAN+rVV10": 1.31, "r²SCAN": 1.4, "PBEsol": 1.11, "LDA": 1.11, "HSE06": 2.26}, "lattice_constants_A": {"r²SCAN+rVV10": [3.131, 5.016], "r²SCAN": [3.135, 5.024], "PBEsol": [3.139, 5.027], "LDA": [3.113, 4.986], "HSE06": [3.135, 5.016]}, "what_explains_them_in_r²SCAN+rVV10": {"c_over_a": 1.602, "mean_u": 0.3839, "least_and_most_buckling_of_a_column_A": [0.13, 0.67], "volume_per_cation_site_A3": 21.29, "density_g_per_cm3": 3.526, "by_element": {"Al": {"coordination": 3.9, "bond_A": 1.886, "bader_charge_e": 2.5, "born_charge_11_33_e": [2.52, 2.66], "shift_against_N_pm_per_MV_per_cm": 0.22, "shift_against_N_pm_per_percent_of_strain": 0.94}, "Zn": {"coordination": 3.1, "bond_A": 1.96, "bader_charge_e": 1.01, "born_charge_11_33_e": [1.59, 1.78], "shift_against_N_pm_per_MV_per_cm": 0.24, "shift_against_N_pm_per_percent_of_strain": 1.24}, "N": {"coordination": 4.0, "bond_A": 1.893, "bader_charge_e": -2.41, "born_charge_11_33_e": [-2.51, -2.66]}}, "largest_shear_stress_that_the_held_shape_leaves_GPa": 0.4, "vacancies'_and_guest_anions'_sites": [{"what": "anion vacancy", "bonded_sites": ["Al", "Zn", "Zn", "Zn"], "nearest_dopant_A": 1.9, "nearest_vacancy_A": 5.9}, {"what": "anion vacancy", "bonded_sites": ["Al", "Al", "Zn", "Zn"], "nearest_dopant_A": 1.9, "nearest_vacancy_A": 5.9}], "effective_polar_frequency_11_33_per_cm": [654, 587], "ions'_part_of_the_permittivity_33": {"linear": 4.86, "between fields of ±1 MV/cm": 4.87}, "with_the_ions_clamped": {"e33_C_per_m2": -0.41, "C33_GPa": 435}, "ions'_part_of_e33_C_per_m2": {"linear": 1.86, "between strains of ±0.5%": 1.86}}}}, "changes": {"from": "AlN, stress-free", "the wurtzite phase's static permittivity along c": {"r²SCAN+rVV10": 0.45, "r²SCAN": 0.41, "PBEsol": 0.51, "LDA": 0.49, "HSE06": 0.22, "methods_agree_on_the_sign": "yes"}, "the wurtzite phase's e33, in C/m²": {"r²SCAN+rVV10": -0.06, "r²SCAN": -0.06, "PBEsol": -0.08, "LDA": -0.07, "HSE06": -0.09, "methods_agree_on_the_sign": "yes"}, "the wurtzite phase's d33 with its plane clamped, in pm/V": {"r²SCAN+rVV10": 0.45, "r²SCAN": 0.41, "PBEsol": 0.43, "LDA": 0.42, "HSE06": 0.31, "methods_agree_on_the_sign": "yes"}, "the wurtzite phase's thickness coupling kt², in %": {"r²SCAN+rVV10": 0.2, "r²SCAN": 0.1, "PBEsol": -0.1, "LDA": 0.0, "HSE06": -0.1, "methods_agree_on_the_sign": "too close to tell"}, "the wurtzite phase's C33, in GPa": {"r²SCAN+rVV10": -51, "r²SCAN": -51, "PBEsol": -46, "LDA": -48, "HSE06": -50, "methods_agree_on_the_sign": "yes"}}, "r²SCAN+rVV10_structure_of_the_wurtzite_phase": {"cell_A": [[9.393, 0.0, 0.0], [0.0, 10.846, 0.0], [0.0, 0.0, 10.033]], "fractional_positions": {"Al": "0.0005 0.9998 0.0000; 0.1676 0.2472 0.0028; 0.9995 0.1646 0.2500; 0.1615 0.4161 0.2513; 0.0006 0.9990 0.4982; 0.1665 0.2492 0.4975; 0.9985 0.1622 0.7502; 0.1384 0.4002 0.7637; 0.9984 0.5038 0.0020; 0.1660 0.7499 0.0030; 0.0013 0.6689 0.2515; 0.1662 0.9164 0.2503; 0.0007 0.5026 0.5016; 0.1654 0.7537 0.4986; 0.0019 0.6699 0.7515; 0.1651 0.9175 0.7501; 0.3336 0.9985 0.9975; 0.5010 0.2482 0.0018; 0.3292 0.1618 0.2507; 0.4703 0.3963 0.2658; 0.5010 0.2436 0.4995; 0.3324 0.1621 0.7523; 0.3355 0.5012 0.0054; 0.5012 0.7508 0.0017; 0.3337 0.6716 0.2508; 0.4992 0.9181 0.2497; 0.5007 0.7541 0.5009; 0.5011 0.9207 0.7504; 0.6675 0.9996 0.9999; 0.8330 0.2496 0.9998; 0.6686 0.1633 0.2510; 0.6678 0.9976 0.4985; 0.8329 0.2471 0.5016; 0.6676 0.1624 0.7501; 0.8388 0.4133 0.7424; 0.6682 0.5037 0.9317; 0.8357 0.7524 0.0003; 0.8360 0.9188 0.2495; 0.6680 0.5014 0.5090; 0.8366 0.7510 0.5013; 0.6692 0.6788 0.7445; 0.8352 0.9179 0.7494", "Zn": "0.3335 0.9988 0.5010; 0.5128 0.3970 0.7540; 0.3310 0.5048 0.4745; 0.3335 0.6956 0.7603; 0.8586 0.4039 0.2671; 0.6685 0.6952 0.2650", "N": "0.0012 0.0015 0.1885; 0.1652 0.2507 0.1903; 0.9989 0.1665 0.4404; 0.1557 0.4130 0.4400; 0.0000 0.0009 0.6895; 0.1668 0.2489 0.6907; 0.0012 0.1676 0.9393; 0.1691 0.4167 0.9425; 0.0066 0.5058 0.1870; 0.1669 0.7502 0.1910; 0.9999 0.6654 0.4409; 0.1562 0.9142 0.4352; 0.0049 0.5014 0.6926; 0.1571 0.7546 0.6861; 0.0004 0.6671 0.9398; 0.1653 0.9154 0.9415; 0.3323 0.9998 0.1879; 0.5005 0.2461 0.1908; 0.3327 0.1786 0.4346; 0.5126 0.4123 0.4428; 0.3317 0.9986 0.7044; 0.4978 0.2360 0.6858; 0.3339 0.1682 0.9427; 0.5006 0.4173 0.9531; 0.3337 0.4985 0.1973; 0.4929 0.7534 0.1866; 0.3340 0.6786 0.4395; 0.5113 0.9138 0.4348; 0.5087 0.7581 0.6875; 0.3336 0.6642 0.9522; 0.5019 0.9168 0.9410; 0.6676 0.9993 0.1887; 0.8317 0.2426 0.1867; 0.6689 0.1646 0.4401; 0.8323 0.4167 0.4610; 0.6695 0.9997 0.6899; 0.8338 0.2475 0.6921; 0.6664 0.1674 0.9396; 0.8375 0.4159 0.9359; 0.8441 0.7552 0.1865; 0.6685 0.6643 0.4568; 0.8344 0.9162 0.4398; 0.6731 0.5061 0.7076; 0.8382 0.7527 0.6910; 0.6686 0.6718 0.9376; 0.8343 0.9184 0.9391"}}, "run_times": ["one phase's search with PET-MAD, and its r²SCAN+rVV10 relaxations in our DFT code, 2 runs (94 atoms): 254 to 1,674 s each on 8 vCPUs (AMD EPYC, Intel Xeon).", "r²SCAN+rVV10 relaxations and responses to fields and strains, for 1 phase, in our DFT code (94 atoms): 1,147 s on 16 vCPUs (AMD EPYC 9755).", "the phases relaxed again in r²SCAN, in our DFT code, with steps from PET-MAD (94 atoms): 49 s on 8 vCPUs (AMD EPYC).", "r²SCAN relaxations and responses to fields and strains, for 1 phase, in our DFT code (94 atoms): 654 s on 16 vCPUs (AMD EPYC 9755).", "the phases relaxed again in PBEsol, in our DFT code, with steps from PET-MAD (94 atoms): 47 s on 8 vCPUs (AMD EPYC).", "PBEsol relaxations and responses to fields and strains, for 1 phase, in our DFT code (94 atoms): 580 s on 16 vCPUs (Intel Xeon).", "the phases relaxed again in LDA, in our DFT code, with steps from PET-MAD (94 atoms): 54 s on 8 vCPUs (AMD EPYC).", "LDA relaxations and responses to fields and strains, for 1 phase, in our DFT code (94 atoms): 731 s on 16 vCPUs (AMD EPYC 9755).", "HSE06 relaxations and responses to fields and strains, for 1 phase, in our DFT code (94 atoms): 2,747 s on 16 vCPUs (AMD EPYC 9R45)."]}